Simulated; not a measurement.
{"formula": "LaMnSi2", "space_group": "Cmcm", "property": "dilute substitutional solute", "of": {"solute": "V"}, "method": {"name": "r²SCAN supercell, relaxed in a fixed cell and corrected for its strain", "program": "dft", "known_error": "In pure non-magnetic metals, plain r²SCAN missed 22 measured heats of solution by 0.13 eV on average and up to 0.5, 32 changes of volume by 0.6 Å³ and up to 3.8, with transition metals' the worst, and 18 bindings with a vacancy by 0.07 eV and up to 0.2, and all three heats at saturation were 0.3 to 0.7 eV too high; no compound was checked; no magnet was checked in this functional."}, "notes": ["One atom of V took the place of one of Mn or Si or La in an antiferromagnetic supercell of 80 atoms that repeats every 9.3 Å, and the atoms were relaxed in the fixed cell. Each of four unlike sites was calculated.", "An element's sites are numbered in the order in which the structure lists them.", "The remaining notes are on the crystal's structure and ground state.", "r²SCAN can give a metal moments that are too large, or that the real one lacks, and can choose the wrong order."], "structure": {"cell": {"a": 4.268, "b": 17.694, "c": 4.159}, "sites": [["La", "4c", 0, 0.0995, 0.25], ["Mn", "4c", 0, 0.7508, 0.25], ["Si", "4c", 0, 0.3272, 0.25], ["Si", "4c", 0, 0.4668, 0.25]], "relaxed_in": "r²SCAN", "starting_structure": "a measured one from the Crystallography Open Database"}, "values": {"replaces": "Mn", "heat_of_solution_from_its_element_eV": -0.6, "chemical_potential_of_the_replaced_atom_for_that_heat_from_its_element_eV": -0.53, "heat_of_solution_at_saturation_eV": 0.21, "change_of_volume_Å3_per_solute_atom": 0.6, "solute_moment_μB": 1.9}, "ground_state": {"method": "r²SCAN", "program": "dft", "energy_above_hull_meV_per_atom": 0, "magnetic_order": "antiferromagnetic"}, "notes_on_the_results": {"notes": ["Its heat of solution on Mn is −0.60 eV, counted from bcc V (space group Im-3m), so dissolving it gives off heat. That is for the growth of the host that favours the solute most, with a chemical potential, counted from the element at 0 K, of −0.53 eV for Mn, in equilibrium with solid LaSi₂ from the Materials Project. The heat would be 0.74 eV on Si2, 1.92 eV on La and 2.30 eV on Si1, in the growth that favours each. So those differences needn't be site preferences. The V prefers the site of Mn to that of Si2 by 1.53 eV where the host is grown poorest in Mn or La, and the site of Mn to that of Si2 by 1.33 eV where it is poorest in Si. At saturation the heat on Mn is 0.21 eV, with chemical potentials, counted from the elements at 0 K, of −0.80 eV for V and −0.51 eV for Mn, in equilibrium with solid LaMn₂Si₂ from the Materials Project, solid V₅Si₃ from the Materials Project and solid La₆Si₁₁ (structure by analogy). That heat depends on how stable solid La₆Si₁₁ really is, for which only a predicted structure was used. The higher the heat at saturation, the less dissolves.", "With the V on Mn, relaxing moves the nearest atoms: 4 Si by 0.02 Å outwards; 4 Mn by 0.05 Å inwards. The V stays on the site, and as nearest neighbours has 4 Si at 2.53 Å and 4 Mn at 2.93 Å. By the cell's stress and the host's bulk modulus, each atom of V would swell the crystal by 0.6 Å³, or 3% of a mean atom's volume. The V has a moment of 1.92 μB. A real solute's may fluctuate or be screened, which this calculation can't show, and its size and heat depend on it. The cell has a net moment of 0.87 μB, against the solute's.", "On Si2 the V would change the volume by +7.0 Å³, has a moment of 2.38 μB, and has 3 Si at 2.45 to 2.53 Å. On La it would change the volume by −9.3 Å³, ends 0.85 Å off the site, has a moment of 2.42 μB, and has 6 Si at 2.61 to 2.89 Å. On Si1 it would change the volume by +6.4 Å³, has a moment of 2.17 μB, and has 4 Mn at 2.44 to 2.70 Å and 1 Si at 2.46 Å.", "No site between the atoms was calculated. Each cell was relaxed again after the V had been pushed 0.3 Å off its place, so that no symmetry could hold it. That gained no more than 0.02 eV. A lower form may still have been missed. Zero-point motion and the entropy of vibrations are left out."]}, "run_times": {"this_property": ["Choice of a supercell: 2 s on 16 vCPUs (Intel Xeon).", "r²SCAN single point (16 atoms, 540 k-points, spin-polarised): 1.8 min on 4 vCPUs (Intel Xeon 6975P-C).", "r²SCAN single point, 2 runs (16 atoms, 540 k-points, spin-polarised): 4.8 to 4.9 min each on 4 vCPUs (Intel Xeon).", "r²SCAN single point, 8 runs (80 atoms, 12 k-points, spin-polarised): 86 s to 2.8 min each on 16 vCPUs (AMD EPYC), summing to 15 min.", "r²SCAN single point, 4 runs (80 atoms, 108 k-points, spin-polarised): 4.3 to 6.9 min each on 32 vCPUs (AMD EPYC), summing to 23 min.", "r²SCAN relaxation in a fixed cell, 12 runs (80 atoms, 12 k-points, spin-polarised): from 2.2 min (4 steps) to 7.2 min (11 steps) on 16 vCPUs (AMD EPYC), summing to 44 min.", "Together these used 29 vCPU-hours.", "Its runs, timed or not, include those on the perfect crystal, but not any shared ones behind its elements' energies and its competing phases."]}}